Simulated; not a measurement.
{"formula": "SrFeF4", "space_group": "C2/c", "property": "relaxed structure and formation energy", "method": {"name": "r²SCAN+U (U = 2.5 eV on Fe)", "program": "dft", "known_error": "On oxides and halides with a U in our tests, it missed measured formation enthalpies by 0.03 eV per atom and volumes by 1% on average. Its competing phases and elements may have used any of our builds. Put on one zero, their energies agreed within 0.13 meV per atom in nine of ten, but about one magnetic run in fifty ended in another state."}, "notes": ["A learned potential took the relaxation's first steps, and DFT finished it. No distortion of lower symmetry was looked for, except any that an order of spins or orbitals brings, so the crystal may be unstable against one.", "The hull is built from a list of measured and predicted phases of these elements, in the same method. Most of those were relaxed by a learned potential and then loosely by DFT, which in a few left the potential's cell as it was.", "The energies of the metals with a U, and of O₂, F₂ and Cl₂, each have a shift that is fitted to measured formation enthalpies.", "In our tests on fluorides of Cr and Co, the method favoured the metal's higher valence by about 0.2 eV per metal atom, which bears on the energy above the hull.", "A label such as F1 counts that element's sites, in the structure's order.", "The formation energy is relative to fcc Sr (ferromagnetic in r²SCAN, unlike the real metal; the moments lower that metal by about 8 meV per Sr atom), Fe's fitted energy and F₂'s fitted energy.", "In our tests on five chlorides and bromides, the gap in r²SCAN with a U was up to 1.5 eV too narrow. We have tested no fluoride, whose gap may be several eV too narrow.", "r²SCAN+U can choose the wrong magnetic order, or give one to a crystal that really has none.", "With a U, an order of the d orbitals can distort a crystal far more than it really does."], "caution": "Some of these results are doubtful; see the notes after them.", "structure": {"cell": {"a": 7.277, "b": 11.537, "c": 5.376, "beta": 130.06}, "sites": [["Sr", "4e", 0, 0.1337, 0.25], ["Fe", "4e", 0, 0.5908, 0.25], ["F", "8f", 0.1381, 0.2926, 0.6337], ["F", "8f", 0.235, 0.472, 0.2185]], "relaxed_in": "r²SCAN+U (U = 2.5 eV on Fe)", "before_relaxation": {"source": "a calculated one from the Alexandria database", "space_group": "I4_1/a", "origin_choice": 2, "cell": {"a": 5.636, "c": 11.619}, "sites": [["Sr", "4a", 0, 0.25, 0.125], ["Fe", "4b", 0, 0.25, 0.625], ["F", "16f", 0.1718, 0.0093, 0.2914]]}}, "values": {"formation_energy_eV_per_atom": -3.366, "energy_above_hull_meV_per_atom": 30, "band_gap_eV": 3.14, "gap_is_direct": false, "least_direct_gap_eV": 3.18, "density_g_per_cm3": 4.22, "volume_Å3_per_atom": 14.39, "magnetic_order": "ferromagnetic", "kind_of_order_is_decided_in_this_method": false, "net_moment_μB_per_formula_unit": 4.0, "dimensions_of_bonding": 3, "is_polar": false, "nearest_neighbours_Å": {"Fe–F": 2.0, "Sr–F": 2.43}, "neighbours": {"Sr": "8 F at 2.43 to 2.61 Å", "Fe": "6 F (2 at 2.00, 2 at 2.06 and 2 at 2.28 Å)", "F1": "1 Fe at 2.00 Å and 2 Sr at 2.43 and 2.44 Å", "F2": "2 Fe at 2.06 and 2.28 Å and 2 Sr at 2.51 and 2.61 Å"}, "shortest_distances_of_other_pairs_Å": {"Fe–Fe": 3.41, "Sr–Fe": 3.67, "Sr–Sr": 3.88}, "lowest_mixture_of_other_formulas": [{"formula": "FeF2", "space_group": "P4_2/mnm", "share_of_atoms": 0.5, "formation_energy_eV_per_atom": -2.537, "structure_is_from": "the Materials Project"}, {"formula": "SrF2", "space_group": "Fm-3m", "share_of_atoms": 0.5, "formation_energy_eV_per_atom": -4.254, "structure_is_from": "the Materials Project"}], "energy_above_that_mixture_meV_per_atom": 30}, "notes_on_the_results": {"notes": ["The lowest orders that were compared lie within 1 meV per magnetic atom of each other, so in this method the crystal would order only below about 10 K, if at all, unless other pairs of spins couple more strongly.", "The crystal's relaxation began in space group I4_1/a with 12 atoms in the primitive cell, and didn't keep that symmetry.", "Through its 8 F, Sr shares edges with 4 Sr and 4 Fe, and corners with 4 Fe. Through its 6 F, Fe shares edges with 4 Sr and 2 Fe, and corners with 4 Sr.", "Another structure of this formula, one built by analogy with a form of BaFeF₄, in space group Cmc2_1, lies 4 meV per atom above the crystal, which counts as a tie, and its volume is about 2% smaller.", "The magnetic order is undecided, since the lowest states are too close to rank with confidence.", "The gap depends on the order: in r²SCAN+U and on the same k-points, another state, with opposed spins and no net moment, has a gap that is 0.07 eV wider.", "Occupations of the d shells' natural orbitals, out of 1 for each spin, with U = 2.5 eV on Fe: Fe, majority 1.00 × 5 and minority 0.99, 0.08, 0.07, 0.03 × 2.", "The electrons with a U may settle in several states, and this is the lowest that a search found in this cell. The orbitals with a U have less symmetry than the starting structure, and the atoms were free to follow.", "The band gap runs from the top of the valence bands at a point near k = (0.52, 0, 0.07) in the minority spin to the bottom of the conduction bands at Γ in the other. The least direct gap within one spin lies at Γ. Here k is in the reciprocal axes of the conventional cell."]}, "run_times": {"relaxation_and_ground_state": ["The learned potential PET-OMat, first guess at the structure, which DFT may not use (12 atoms): 8 s on 4 vCPUs (Intel Xeon).", "r²SCAN+U single point, 18 runs: from 4 s (12 atoms, 60 k-points, light settings) to 28 s (12 atoms, 6×6×6 k-mesh, spin-polarised, light settings) on 4 vCPUs (AMD EPYC), summing to 4.5 min.", "r²SCAN+U single point, 11 runs (spin-polarised): from 9 s (24 atoms, 30 k-points, light settings) to 28 s (24 atoms, 108 k-points, light settings) on 16 vCPUs (AMD EPYC), summing to 2.6 min.", "r²SCAN+U search for the lowest filling of the orbitals, 3 runs (12 atoms, 16 k-points, spin-polarised, light settings): 10 to 94 s each on 4 vCPUs (AMD EPYC), summing to 2.3 min.", "r²SCAN+U relaxation, 3 runs (12 atoms, spin-polarised): from 8 s (60 k-points, 2 steps) to 14 s (4×4×4 k-mesh, 8 steps) on 16 vCPUs (AMD EPYC), summing to 35 s.", "r²SCAN+U single point with band energies, 2 runs (12 atoms, 224 k-points, spin-polarised): 16 s (bands at 114 k-points) and 18 s (bands at 24 k-points) on 16 vCPUs.", "Together these used 87 vCPU-minutes."]}}